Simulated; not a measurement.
{"formula": "YZr5In6", "space_group": "Immm", "property": "relaxed structure and formation energy", "method": {"name": "r²SCAN", "program": "dft", "known_error": "On alloys and other crystals with few anions or none in our tests, it missed measured formation enthalpies by 0.05 eV per atom and volumes by 1.5% on average. Its competing phases and elements may have used any of our builds. Put on one zero, their energies agreed within 0.13 meV per atom in nine of ten, but about one magnetic run in fifty ended in another state."}, "notes": ["A learned potential took the relaxation's first steps, and DFT finished it. No distortion of lower symmetry was looked for, except any that an order of spins or orbitals brings, so the crystal may be unstable against one.", "The hull is built from a list of measured and predicted phases of these elements, in the same method. Most of those were relaxed by a learned potential and then loosely by DFT, which in a few left the potential's cell as it was.", "In our tests the cohesive energies of 22 transition metals missed by 0.4 eV per atom on average, and a compound carries its elements' errors in proportion.", "The states at the Fermi level are averaged over about 0.1 eV.", "A label such as Zr1 counts that element's sites, in the structure's order.", "The formation energy is relative to hcp Y (ferromagnetic in r²SCAN, unlike the real metal; the moments lower that metal by about 40 meV per Y atom), ω-Zr (lower in r²SCAN than its usual form) and tetragonal In.", "Our list of phases has no other structure of this formula, so none was compared."], "caution": "Some of these results are doubtful; see the notes after them.", "values": {"formation_energy_eV_per_atom": -0.434, "energy_above_hull_meV_per_atom": 32, "cohesive_energy_eV_per_atom": 4.35, "band_gap_eV": 0.0, "states_at_fermi_level_per_eV_per_atom": 0.61, "unenhanced_sommerfeld_coefficient_mJ_per_K2_per_mol_of_atoms": 1.43, "density_g_per_cm3": 7.56, "volume_Å3_per_atom": 22.58, "magnetic_order": "ferromagnetic", "kind_of_order_is_decided_in_this_method": false, "net_moment_μB_per_formula_unit": 1.08, "dimensions_of_bonding": 3, "is_polar": false, "nearest_neighbours_Å": {"Zr–In": 3.09, "Y–In": 3.19}, "neighbours": {"Y": "8 In at 3.19 Å and 4 Zr at 3.24 Å [cuboctahedron]", "Zr1": "8 In (4 at 3.15 and 4 at 3.17 Å) and 4 Zr at 3.18 Å [cuboctahedron]", "Zr2": "8 In (2 at 3.13, 4 at 3.16 and 2 at 3.17 Å) and 4 Zr (2 at 3.14 and 2 at 3.18 Å) [cuboctahedron]", "Zr3": "8 In (2 at 3.09, 4 at 3.18 and 2 at 3.24 Å), 2 Zr at 3.14 Å and 2 Y at 3.24 Å [cuboctahedron]", "In1": "6 Zr (2 at 3.13, 2 at 3.15 and 2 at 3.24 Å), 2 Y at 3.19 Å and 4 In at 3.20 Å [cuboctahedron]", "In2": "7 Zr at 3.09 to 3.18 Å, 4 In (2 at 3.16 and 2 at 3.20 Å) and 1 Y at 3.19 Å [cuboctahedron]"}, "lowest_mixture_of_other_formulas": [{"formula": "ZrIn", "space_group": "P4/mmm", "share_of_atoms": 0.833, "formation_energy_eV_per_atom": -0.434, "structure_is_from": "the Materials Project"}, {"formula": "YIn", "space_group": "Cmcm", "share_of_atoms": 0.167, "formation_energy_eV_per_atom": -0.621, "structure_is_by_analogy": true}], "energy_above_that_mixture_meV_per_atom": 32}, "structure": {"cell": {"a": 4.51, "b": 8.899, "c": 13.506}, "sites": [["Y", "2a", 0, 0, 0], ["Zr", "2d", 0.5, 0, 0.5], ["Zr", "4i", 0, 0, 0.3342], ["Zr", "4j", 0.5, 0, 0.1722], ["In", "4h", 0, 0.2465, 0.5], ["In", "8l", 0, 0.2517, 0.168]], "relaxed_in": "r²SCAN", "before_relaxation": {"source": "a calculated one from the Alexandria database", "space_group": "Immm", "cell": {"a": 4.539, "b": 8.875, "c": 13.584}, "sites": [["Y", "2a", 0, 0, 0], ["Zr", "2d", 0.5, 0, 0.5], ["Zr", "4i", 0, 0, 0.3339], ["Zr", "4j", 0.5, 0, 0.1716], ["In", "4h", 0, 0.2464, 0.5], ["In", "8l", 0, 0.2517, 0.1681]]}}, "notes_on_the_results": {"notes": ["The YIn in the mixture lies 17 meV per atom below a measured form, which is in space group Pm-3m (COD 1539397).", "The magnetic order is undecided, since the lowest states are too close to rank with confidence. DFT often gives a metal weak moments that the real one lacks, so this one's may not be real."]}, "run_times": {"relaxation_and_ground_state": ["The learned potential PET-MAD, first guess at the structure, which DFT may not use (12 atoms): 13 s on 4 vCPUs (AMD EPYC).", "r²SCAN single point, 6 runs (12 atoms): from 18 s (45 k-points, spin-polarised) to 2.4 min (135 k-points, spin-polarised, light settings) on 4 vCPUs (Intel Xeon), summing to 6.6 min.", "r²SCAN single point, 11 runs: from 11 s (12 atoms, 160 k-points, spin-polarised, light settings) to 3.5 min (24 atoms, 288 k-points, spin-polarised) on 16 vCPUs, summing to 10 min.", "r²SCAN relaxation, 3 runs (12 atoms, 4 steps): from 11 s (576 k-points) to 33 s (135 k-points, spin-polarised) on 16 vCPUs, summing to 75 s.", "r²SCAN single point (24 atoms, 96 k-points, spin-polarised, light settings): 1.9 min on 16 vCPUs (Intel Xeon).", "r²SCAN single point with band energies (12 atoms, 576 k-points, bands at 135 k-points, spin-polarised): 65 s on 16 vCPUs (Intel Xeon).", "Together these used 4.3 vCPU-hours."]}}